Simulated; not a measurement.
{"title": "HF breaking the last Si–N back bond of (*N)SiF₃, with H₂O as the proton's relay, on β-Si₃N₄(0001) with 6.0 OH and 6.0 NH per nm² (after 2 HF)", "sort": "cleavage of the last back bond", "process": "chemical etching, by neutral molecules or atoms in a vacuum, with no ions, light or solvent", "equation": "(*N)SiF₃ + HF(g) + H₂O(g) → *NH + H₂O(g) + SiF₄(g)", "notation": "A star marks an atom that is bound to the rest of the solid, a dot a dangling bond, and (g) one molecule or atom in the gas.", "surface": "β-Si₃N₄(0001) with 6.0 OH and 6.0 NH per nm². On the reacting Si atom, F took the place of OH. The surface had already been through (*N)₂(*NH)SiF + HF(g) → (*N)₂SiF₂···*NH₂. Then came (*N)₂SiF₂ + HF(g) → (*N)SiF₃ + *NH. Each earlier step gave the lowest such product that a search found, whatever its barrier.", "molecules": ["HF, hydrogen fluoride", "H₂O, water"], "series": [{"series": "A molecule breaks one of a surface atom's bonds (the etchant: HF; the surface: β-Si₃N₄(0001) with 6.0 OH and 6.0 NH per nm²; the site: 1; the bond: to *N (a back bond); the atom's end groups: F₃; the atom's bonds to the solid: 1; the earlier steps: 2 × HF)", "what_changes": "the proton's relay", "here": "H₂O"}, {"series": "A molecule breaks one of a surface atom's bonds (the etchant: HF; the proton's relay: H₂O; the atom's end groups: F₃; the atom's bonds to the solid: 1; the earlier steps: 2 × HF; the kind of bond: one to the solid)", "what_changes": "the surface and its site", "here": "β-Si₃N₄(0001) with 6.0 OH and 6.0 NH per nm²; site 1; (*N)SiF₃; bond to *N (a back bond)"}, {"series": "A molecule breaks one of a surface atom's bonds (the etchant: HF; the proton's relay: H₂O; the surface: β-Si₃N₄(0001) with 6.0 OH and 6.0 NH per nm²; the site: 1; the atom's end groups at first: F; the kind of bond: one to the solid; the earlier steps' gas: HF)", "what_changes": "the number of earlier steps on that atom, and where an atom has unlike bonds the one that breaks", "here": "2, (*N)SiF₃, bond to *N (a back bond)"}], "method": {"slab": "The slab was cut from the bulk crystal, with five atomic planes. Its lowest layers are held at the bulk's places, and their cut bonds are capped with H. Its top was annealed with the learned potential PET-MAD-S 1.6, and r²SCAN+rVV10 then chose among several forms. For this record DFT relaxed all but the 60 held atoms of the slab's 153 (Si₄₅N₆₀H₃₇O₈F₃), in a periodic cell of 13.16 by 13.16 Å at 120° (1.50 nm²) that is 25 Å high. The cell's sides and the held atoms' places were set beforehand, with our DFT code, another plane-wave PAW code.", "dft": "Plane-wave PAW DFT in VASP 6.6.1, with a cutoff of 500 eV, the Γ point alone, Gaussian smearing of 0.01 eV and a dipole correction. Each gas is one molecule in a box, at the same cutoff. The PAW datasets are VASP's F_GW_new, H_GW, N_GW_new, O_GW_new and Si, whose projectors are applied in real space on slabs. Structures were converged on r²SCAN+rVV10's own forces, to 0.03 eV/Å unless a doubt says otherwise, by our optimiser, in which a learned potential only chooses the next point. A few later relaxations took BFGS steps instead. Each energy is then a single point from a fresh start, with its total moment held at a whole number. Where a closed shell on a slab had orbitals that polarise easily, or a narrow gap, a start with opposed moments was tried too, and a triplet if that won, if the gap was narrow or, in r²SCAN+rVV10, if one atom had filled and empty levels close together. A molecule with a small gap was tried at other total moments. Other methods began from r²SCAN+rVV10's moments, and on a slab kept an open shell's total. The lowest state is given, and that search can miss a lower one. The values in HSE06-D3(BJ), rev-vdW-DF2 and RPBE are such single points on r²SCAN+rVV10's structures, and not those methods' own minima or saddles. RPBE has no dispersion term, so can put a state that dispersion binds, as it does a large adsorbed molecule, far too high. Short launches in RPBE start each run, seed its spins, and print the charges of r²SCAN+rVV10's orbitals, which they then hold still. Their energies and forces, of which VASP can warn, aren't used. HSE06's exact exchange is on VASP's coarser grid (PRECFOCK = Fast), which by an estimate puts about 1% of such cases off by 0.02 to 0.05 eV, or over 10% of a small value.", "search": "Paths were searched with the potential PET-MAD (PET-MAD-S 1.6, learned from r²SCAN without spin), with D3(BJ) added. From 1 choice of reacting atoms it relaxed 166 poses with the bonds half made, tried to climb from 16 of them to saddles, and drove the bonds from 42 other starts, and found 3 paths, repeats included. 3 of the lowest paths were then tried in DFT. Each saddle has a negative curvature in DFT, and was followed down on both sides. A lower path, or another reaction altogether, may exist. Any barrier between the gas and the path's start wasn't searched for in DFT. Beside those counts, a second search from 30 new starts, with another learned potential, offered DFT one further path. The lowest product was also sought by a second search, from new starts. Adsorbed forms were then sought again, by 350 relaxations on PET-MAD, this time also keeping those in which a proton passes to a base. Some began on the nearby NH₂ groups, which was only tried for hydrogen halides. DFT relaxed 1 of the new forms, which gave the adsorbed complex. ", "zero_point_terms": "They are harmonic, from the vibrations of 15 atoms at and around the reacting bonds, with all the others held. DFT's are from central differences of 0.03 Å, which soften the turning of an X–H, so that a free H₂'s or HF's reads up to about 200i cm⁻¹. "}, "known_errors": ["Where 17 saddles from the same search were set against experiments, mostly for small molecules on silicon and metals, r²SCAN+rVV10's energy from the gas was off by 0.38 eV on average (70% of their mean size), and too low in 16. Against seven measured activation energies of eliminations from silanes, halodisilanes and germanes in the gas, r²SCAN+rVV10 with zero-point terms was off by 0.18 eV on average (8%), and missed our mark on the changes between like reactions (0.28 eV off, or about 100% of their mean size). On those molecules ωB97M-V (7%) and CCSD(T) (5%) met our marks. The highest step of one atom's removal didn't predict the measured activation energies of eight whole etches of Si and SiO₂, and missed our mark. Three of those, all by halogens or their atoms, had a stage for which no path to a stable product was found, and the other five were off by 0.8 eV on average (about 80%). These checks, and any counts of repeated searches, are from calculations in our DFT code, another code. The quickest 26 of 28 steps that were searched afresh in both codes had the same sort of outcome, though in one a search found only a part of the path. Their r²SCAN+rVV10 barriers and other energies differed by a mean 0.018 eV (under 2%), and by at most 0.05 eV but for two reaction energies (0.13 and 0.28 eV), whose searches probably found different products. The other 2 weren't compared.", "In a random 44 steps with a whole barrier, a harder search from another seed moved that by a mean 0.04 eV (3%), and lowered no highest saddle by over 0.05 eV, but in two it found only a barrier 0.3 or 0.5 eV (5 or 48%) higher. Of eight with a partial or stray path, it lowered one by 1.05 eV (75% of those barriers' mean). Of 11 with no barrier, it gave a saddle in one. ", "Energies are electronic ones, extrapolated to no smearing, with no zero-point, thermal or entropy terms and no spin–orbit coupling. They hold for this slab and coverage, and the slab's size wasn't varied for this case.", "A lower adsorbed form may still lie nearby. ", "A surface that earlier steps prepared may not be in its lowest form. "], "reacting_bonds": {"mechanism_searched": "The reacting Si atom gains F, and the N atom from which it parts gains H. The proton goes by way of H₂O, which takes it and gives up one of its own.", "site_and_mechanism": "by a relay", "bonds_to_form": ["Si85–F154", "O156–H155", "N94–H157"], "bonds_to_break": ["F154–H155", "O156–H157", "Si85–N94"]}, "outcome": "Two saddles were found on the path. The step's largest rise is from the path's end to the products apart. On the way other bonds change, and later change back (in intermediate 1, N99–H157 formed). A proton is held on the way by the surface's own N, so the surface helps this path as a base or a relay would. The relay gives its proton to a neighbouring NH₂, which delivers it after the bond has parted. ", "values": [{"quantity": "barrier", "definition": "The energy of saddle 1 less that of the adsorbed complex. It's the path's largest rise from a minimum to a later saddle. The path itself starts 0.39 eV above the latter, and no barrier between those two was calculated.", "eV": {"r²SCAN+rVV10": 0.57, "HSE06-D3(BJ)": 0.76, "rev-vdW-DF2": 0.61, "RPBE": 1.07}, "agreement": "The slab's 3 methods with dispersion span 0.19 eV, or 33% of r²SCAN+rVV10's value.", "zero_point_term_to_add_eV": {"r²SCAN+rVV10": -0.08}}, {"quantity": "saddle's energy from the gas", "definition": "The energy of saddle 1 less that of the reactants apart. It's negative where the saddle lies below the gas's level.", "eV": {"r²SCAN+rVV10": -0.76, "HSE06-D3(BJ)": -0.42, "rev-vdW-DF2": -0.59, "RPBE": 0.5}, "agreement": "The slab's 3 methods with dispersion agree on the sign, and span 0.34 eV, or 45% of r²SCAN+rVV10's value. RPBE, without dispersion, has the opposite sign to r²SCAN+rVV10.", "zero_point_term_to_add_eV": {"r²SCAN+rVV10": 0.09}}, {"quantity": "reverse barrier", "definition": "The energy of saddle 1 less that of the path's end. It's the largest such rise on the way back from the path's end.", "eV": {"r²SCAN+rVV10": 0.93, "HSE06-D3(BJ)": 1.1, "rev-vdW-DF2": 0.95, "RPBE": 1.66}, "agreement": "The slab's 3 methods with dispersion span 0.17 eV, or 18% of r²SCAN+rVV10's value.", "zero_point_term_to_add_eV": {"r²SCAN+rVV10": -0.11}}, {"quantity": "largest rise", "definition": "Each method's own largest rise from one state to a later one, between the reactants and the products, among the states that it calculated. In r²SCAN+rVV10 it's from the path's end to the products apart.", "eV": {"r²SCAN+rVV10": 0.95, "HSE06-D3(BJ)": 0.85, "rev-vdW-DF2": 0.8, "RPBE": 1.07}, "agreement": "The slab's 3 methods with dispersion span 0.15 eV, or 16% of r²SCAN+rVV10's value.", "zero_point_term_to_add_eV": {"r²SCAN+rVV10": -0.11}}, {"quantity": "adsorption energy", "definition": "The energy of the adsorbed complex less that of the reactants apart. It's negative where the gas binds, before it reacts. Only places near the reacting sites were searched.", "eV": {"r²SCAN+rVV10": -1.32, "HSE06-D3(BJ)": -1.19, "rev-vdW-DF2": -1.2, "RPBE": -0.57}, "agreement": "The slab's 3 methods with dispersion agree on the sign, and span 0.13 eV, or 10% of r²SCAN+rVV10's value. RPBE, without dispersion, has the same sign as r²SCAN+rVV10.", "zero_point_term_to_add_eV": {"r²SCAN+rVV10": 0.18}}, {"quantity": "reaction energy", "definition": "The energy of the products apart less that of the reactants apart. It's negative where the step releases energy. The surface after was relaxed from this path's last intermediate, and may not be in its lowest form.", "eV": {"r²SCAN+rVV10": -0.74, "HSE06-D3(BJ)": -0.67, "rev-vdW-DF2": -0.74, "RPBE": -1.2}, "agreement": "The slab's 3 methods with dispersion agree on the sign, and span 0.07 eV, or 9% of r²SCAN+rVV10's value. RPBE, without dispersion, has the same sign as r²SCAN+rVV10.", "zero_point_term_to_add_eV": {"r²SCAN+rVV10": 0.08}}, {"quantity": "reaction energy before anything leaves", "definition": "The energy of the path's end less that of the reactants apart.", "eV": {"r²SCAN+rVV10": -1.69, "HSE06-D3(BJ)": -1.52, "rev-vdW-DF2": -1.54, "RPBE": -1.16}, "agreement": "The slab's 3 methods with dispersion agree on the sign, and span 0.17 eV, or 10% of r²SCAN+rVV10's value. RPBE, without dispersion, has the same sign as r²SCAN+rVV10.", "zero_point_term_to_add_eV": {"r²SCAN+rVV10": 0.2}}, {"quantity": "desorption energy of what leaves", "definition": "The energy of the products apart less that of the path's end. It includes the surface's relaxation afterwards, and no barrier to it was searched for.", "eV": {"r²SCAN+rVV10": 0.95, "HSE06-D3(BJ)": 0.85, "rev-vdW-DF2": 0.8, "RPBE": -0.04}, "agreement": "The slab's 3 methods with dispersion agree on the sign, and span 0.15 eV, or 16% of r²SCAN+rVV10's value. RPBE, without dispersion, has the opposite sign to r²SCAN+rVV10.", "zero_point_term_to_add_eV": {"r²SCAN+rVV10": -0.11}}], "rate_constants": {"about": "log₁₀ of rates in s⁻¹ over one saddle at one site, by harmonic transition-state theory. Each takes its method's energies, and r²SCAN+rVV10's quantum vibrations of the atoms that the zero-point terms cover, with those under 50 cm⁻¹ raised to that. The spread is that of the methods with dispersion. It isn't the whole error, since tunnelling, other paths, anharmonic motion and the other atoms' entropy are left out. None is given where a barrier is too low for the theory, or from a molecule that the method binds by under 3kT. They haven't been checked against measurements, and aren't rates of growth or etching.", "tables": [{"of": "From the adsorbed complex over saddle 1. The molecule can desorb instead, so this doesn't rank gases by how readily they react. Another stretch of the step rises by more than this barrier, so the whole step can be slower.", "rates": [{"celsius": 25, "log10_per_second": {"r²SCAN+rVV10": 3.5, "HSE06-D3(BJ)": 0.2, "rev-vdW-DF2": 2.7, "RPBE": -5.1}, "spread_in_decades": 3.3}, {"celsius": 250, "log10_per_second": {"r²SCAN+rVV10": 6.8, "HSE06-D3(BJ)": 4.9, "rev-vdW-DF2": 6.3, "RPBE": 1.9}, "spread_in_decades": 1.9}, {"celsius": 600, "log10_per_second": {"r²SCAN+rVV10": 8.5, "HSE06-D3(BJ)": 7.4, "rev-vdW-DF2": 8.2, "RPBE": 5.6}, "spread_in_decades": 1.1}]}, {"of": "Backwards from the path's end over saddle 1. The molecule can desorb instead, so this doesn't rank gases by how readily they react.", "rates": [{"celsius": 25, "log10_per_second": {"r²SCAN+rVV10": -3.3, "HSE06-D3(BJ)": -6.1, "rev-vdW-DF2": -3.7, "RPBE": null}, "spread_in_decades": 2.8}, {"celsius": 250, "log10_per_second": {"r²SCAN+rVV10": 2.3, "HSE06-D3(BJ)": 0.7, "rev-vdW-DF2": 2.1, "RPBE": null}, "spread_in_decades": 1.6}, {"celsius": 600, "log10_per_second": {"r²SCAN+rVV10": 5.2, "HSE06-D3(BJ)": 4.3, "rev-vdW-DF2": 5.1, "RPBE": null}, "spread_in_decades": 0.9}]}]}, "notes": ["Where two minima follow each other on the path, the saddle between them wasn't located. They can differ in conformation or in bonding.", "No saddle was located between intermediate 1 and intermediate 2. But a chain of 22 DFT points joins them, in steps of at most 0.45 Å for an atom and 0.15 Å for a bond, and in r²SCAN+rVV10 its top lies at -0.97 eV, against -0.76 eV for saddle 1.", "No saddle was located between intermediate 3 and intermediate 4. But a chain of 13 DFT points joins them, in steps of at most 0.45 Å for an atom and 0.15 Å for a bond, and in r²SCAN+rVV10 its top lies at -0.89 eV, against -0.76 eV for saddle 1.", "A separate search over sites and conformers found no product of this equation alone that lies more than 0.05 eV below this path's."], "states": {"about": "All of these are r²SCAN+rVV10's, unless a key names another method. An atom's number is its place in the cell, and a bonded neighbour is any atom within about 1.3 times the sum of the covalent radii, which at a saddle can be a mere contact. Energies count from the surface before the step, with any arriving gas far away. An imaginary wavenumber is from DFT's curvature along a direction that the optimiser's model gave, so its size is roughly a lower limit. Stiff vibrations are the harmonic ones above 1300 cm⁻¹, of the atoms around the reacting bonds alone. A slab's gap and edges are those of the whole thin slab at its k-points, surface states and underside included, so they aren't the material's own. Where a molecule has no bound empty level, its LUMO is a state of its box. The dipole is the whole cell's, and is positive where its positive end is on top. Bader's charges are from VASP's smooth valence density, in basins that critic2 found, and in tests lay up to 0.23 e from those of our DFT code (about 6% of Si's, and 10% of H's). ", "in_order": [{"state": "the surface before the step", "is": "a minimum", "lengths_Å": {"Si85–N94": 1.71}, "stiff_vibrations_per_cm": [1549, 3518, 3624], "bonded_neighbours_Å": {"Si85": "F149 1.57, F150 1.57, F152 1.59, N94 1.71", "N94": "Si85 1.71, Si91 1.75, Si88 1.77"}, "bader_charges_e": {"Si85": 3.24, "N94": -2.3}, "gap_eV": {"r²SCAN+rVV10": 4.61, "HSE06-D3(BJ)": 5.02}, "band_edges_from_the_vacuum_eV": {"r²SCAN+rVV10": {"highest_filled": -6.73, "lowest_empty": -2.12}, "HSE06-D3(BJ)": {"highest_filled": -7.38, "lowest_empty": -2.36}}, "dipole_e_Å": -1.31}, {"state": "the first arriving gas", "is": "a molecule of HF", "lengths_Å": {"F154–H155": 0.92}, "stiff_vibrations_per_cm": [4055], "bonded_neighbours_Å": {"F154": "H155 0.92", "H155": "F154 0.92"}, "bader_charges_e": {"F154": -0.77, "H155": 0.77}, "homo_lumo_gap_eV": {"r²SCAN+rVV10": 9.72, "HSE06-D3(BJ)": 10.73}}, {"state": "the second arriving gas", "is": "a molecule of H₂O", "lengths_Å": {"O156–H157": 0.96}, "stiff_vibrations_per_cm": [1629, 3778, 3882], "bonded_neighbours_Å": {"O156": "H157 0.96, H158 0.96", "H157": "O156 0.96"}, "bader_charges_e": {"O156": -1.25, "H157": 0.62}, "homo_lumo_gap_eV": {"r²SCAN+rVV10": 7.19, "HSE06-D3(BJ)": 7.95}}, {"state": "the adsorbed complex", "is": "a minimum off the path, the lowest that was found with the gas whole, which may lie at another site", "energy_eV": -1.32, "lengths_Å": {"O156–H155": 1.41, "F154–H155": 1.01, "O156–H157": 0.98, "H157–O137": 1.75, "F154–H135": 1.78}, "stiff_vibrations_per_cm": [1550, 1670, 2503, 3376, 3520, 3623, 3812], "bonded_neighbours_Å": {"H135": "O133 0.97", "O137": "H140 1.00, Si88 1.65", "F154": "H155 1.01", "H155": "F154 1.01", "O156": "H158 0.96, H157 0.98", "H157": "O156 0.98"}, "bader_charges_e": {"H135": 0.69, "O137": -1.5, "F154": -0.81, "H155": 0.76, "O156": -1.32, "H157": 0.7, "sum over the atoms from the gas": 0.0}, "gap_eV": {"r²SCAN+rVV10": 4.65, "HSE06-D3(BJ)": 5.02}, "dipole_e_Å": -1.01}, {"state": "the path's start", "is": "a minimum", "energy_eV": -0.93, "lengths_Å": {"Si85–F154": 3.08, "O156–H155": 1.45, "N94–H157": 3.84, "F154–H155": 1.0, "O156–H157": 1.01, "Si85–N94": 1.72}}, {"state": "saddle 1", "is": "a saddle", "energy_eV": -0.76, "lengths_Å": {"Si85–F154": 2.83, "O156–H155": 1.15, "N94–H157": 3.54, "F154–H155": 1.2, "O156–H157": 1.25, "Si85–N94": 1.73}, "angles_deg": {"H155–F154–Si85": 98, "N94–Si85–F154": 79, "F154–H155–O156": 172, "H157–O156–H155": 96, "O156–H157–N94": 111, "Si85–N94–H157": 80}, "imaginary_wavenumber_per_cm": 835, "stiff_vibrations_per_cm": [1547, 1570, 1591, 1649, 1702, 3366, 3436, 3775], "bonded_neighbours_Å": {"Si85": "F152 1.57, F149 1.58, F150 1.58, N94 1.73", "N94": "Si85 1.73, Si91 1.76, Si88 1.78", "F154": "H155 1.20", "H155": "O156 1.15, F154 1.20", "O156": "H158 0.97, H155 1.15, H157 1.25", "H157": "O156 1.25, N99 1.27"}, "bader_charges_e": {"Si85": 3.24, "N94": -2.29, "F154": -0.81, "H155": 0.7, "O156": -1.27, "H157": 0.58}, "gap_eV": {"r²SCAN+rVV10": 4.64, "HSE06-D3(BJ)": 5.01}, "dipole_e_Å": -1.15, "other_bonds_since_the_reactants": "N99–H157 formed"}, {"state": "intermediate 1", "is": "a minimum", "energy_eV": -1.44, "lengths_Å": {"Si85–F154": 1.8, "O156–H155": 0.99, "N94–H157": 3.24, "F154–H155": 1.73, "O156–H157": 2.8, "Si85–N94": 1.82}, "bonded_neighbours_Å": {"Si85": "F152 1.61, F150 1.62, F149 1.62, F154 1.80, N94 1.82", "N94": "Si91 1.74, Si88 1.76, Si85 1.82", "F154": "Si85 1.80", "H155": "O156 0.99", "O156": "H158 0.96, H155 0.99", "H157": "N99 1.02"}, "bader_charges_e": {"Si85": 3.26, "N94": -2.27, "F154": -0.86, "H155": 0.69, "O156": -1.32, "H157": 0.53}, "gap_eV": {"r²SCAN+rVV10": 4.64, "HSE06-D3(BJ)": 5.01}, "dipole_e_Å": -1.33, "other_bonds_since_the_reactants": "N99–H157 formed"}, {"state": "intermediate 2", "is": "a minimum", "energy_eV": -1.02, "lengths_Å": {"Si85–F154": 1.64, "O156–H155": 0.97, "N94–H157": 1.86, "F154–H155": 1.89, "O156–H157": 4.06, "Si85–N94": 2.02}, "other_bonds_since_the_reactants": "N99–H157 formed"}, {"state": "saddle 2", "is": "a saddle", "energy_eV": -0.88, "lengths_Å": {"Si85–F154": 1.59, "O156–H155": 0.97, "N94–H157": 1.68, "F154–H155": 2.06, "O156–H157": 4.33, "Si85–N94": 2.66}, "angles_deg": {"H155–F154–Si85": 124, "N94–Si85–F154": 79, "F154–H155–O156": 148, "H157–O156–H155": 51, "O156–H157–N94": 119, "Si85–N94–H157": 94}, "bonded_neighbours_Å": {"Si85": "F149 1.56, F152 1.58, F150 1.59, F154 1.59", "N94": "Si91 1.69, Si88 1.70", "F154": "Si85 1.59", "H155": "O156 0.97", "O156": "H158 0.96, H155 0.97", "H157": "N99 1.09"}, "bader_charges_e": {"Si85": 3.28, "N94": -2.18, "F154": -0.85, "H155": 0.67, "O156": -1.29, "H157": 0.55}, "gap_eV": {"r²SCAN+rVV10": 4.63, "HSE06-D3(BJ)": 5.03}, "dipole_e_Å": -0.81, "other_bonds_since_the_reactants": "N99–H157 formed"}, {"state": "intermediate 3", "is": "a minimum", "energy_eV": -0.9, "lengths_Å": {"Si85–F154": 1.58, "O156–H155": 0.97, "N94–H157": 1.59, "F154–H155": 2.22, "O156–H157": 4.61, "Si85–N94": 3.12}, "other_bonds_since_the_reactants": "N99–H157 formed"}, {"state": "intermediate 4", "is": "a point with small forces, and perhaps no true minimum", "energy_eV": -1.47, "lengths_Å": {"Si85–F154": 1.58, "O156–H155": 0.97, "N94–H157": 1.02, "F154–H155": 2.02, "O156–H157": 4.42, "Si85–N94": 3.16}, "stiff_vibrations_per_cm": [1559, 1639, 3424, 3460, 3554, 3725, 3832], "bonded_neighbours_Å": {"Si85": "F149 1.55, F152 1.57, F150 1.57, F154 1.58", "N94": "H157 1.02, Si91 1.71, Si88 1.71", "F154": "Si85 1.58", "H155": "O156 0.97", "O156": "H158 0.96, H155 0.97", "H157": "N94 1.02"}, "bader_charges_e": {"Si85": 3.29, "N94": -2.02, "F154": -0.84, "H155": 0.67, "O156": -1.29, "H157": 0.48}, "gap_eV": {"r²SCAN+rVV10": 4.36, "HSE06-D3(BJ)": 5.0}, "dipole_e_Å": -0.48}, {"state": "the path's end", "is": "a minimum", "energy_eV": -1.69, "lengths_Å": {"Si85–F154": 1.57, "O156–H155": 0.96, "N94–H157": 1.01, "F154–H155": 2.51, "O156–H157": 3.95, "Si85–N94": 3.41}, "stiff_vibrations_per_cm": [1562, 1630, 3456, 3512, 3566, 3580, 3828], "bonded_neighbours_Å": {"Si85": "F149 1.55, F152 1.56, F150 1.57, F154 1.57", "N94": "H157 1.01, Si91 1.71, Si88 1.72", "F154": "Si85 1.57", "H155": "O156 0.96", "O156": "H155 0.96, H158 0.98", "H157": "N94 1.01"}, "bader_charges_e": {"Si85": 3.29, "N94": -1.98, "F154": -0.84, "H155": 0.65, "O156": -1.32, "H157": 0.44}, "gap_eV": {"r²SCAN+rVV10": 4.65, "HSE06-D3(BJ)": 5.02}, "dipole_e_Å": -0.85}, {"state": "the surface after the step", "is": "a minimum", "lengths_Å": {"N94–H157": 1.02}, "stiff_vibrations_per_cm": [1560, 3463, 3508, 3577], "bonded_neighbours_Å": {"N94": "H157 1.02, Si91 1.72, Si88 1.72", "H157": "N94 1.02"}, "bader_charges_e": {"N94": -1.97, "H157": 0.44}, "gap_eV": {"r²SCAN+rVV10": 4.64, "HSE06-D3(BJ)": 5.02}, "band_edges_from_the_vacuum_eV": {"r²SCAN+rVV10": {"highest_filled": -6.43, "lowest_empty": -1.79}, "HSE06-D3(BJ)": {"highest_filled": -7.07, "lowest_empty": -2.05}}, "dipole_e_Å": -1.06}, {"state": "the first leaving gas", "is": "a molecule of H₂O", "lengths_Å": {"O156–H155": 0.96}, "stiff_vibrations_per_cm": [1636, 3779, 3883], "bonded_neighbours_Å": {"H155": "O156 0.96", "O156": "H155 0.96, H158 0.96"}, "bader_charges_e": {"H155": 0.62, "O156": -1.25}, "homo_lumo_gap_eV": {"r²SCAN+rVV10": 7.2, "HSE06-D3(BJ)": 7.96}}, {"state": "the second leaving gas", "is": "a molecule of SiF₄", "lengths_Å": {"Si85–F154": 1.56}, "bonded_neighbours_Å": {"Si85": "F152 1.56, F150 1.56, F149 1.56, F154 1.56", "F154": "Si85 1.56"}, "bader_charges_e": {"Si85": 3.3, "F154": -0.82}, "homo_lumo_gap_eV": {"r²SCAN+rVV10": 10.5, "HSE06-D3(BJ)": 11.51}}]}, "structures": {"about": "Positions in Å of the reacting groups and the atoms that hold them, with the vacuum along +z. The minima and saddles are r²SCAN+rVV10's. The slab is periodic in its plane, so two bonded atoms may be printed a cell apart.", "the path's start": "Si85 2.19 3.82 15.34; Si88 3.95 4.06 13.07; Si91 1.15 5.24 13.07; N94 2.27 4.00 13.63; N99 -0.22 2.30 13.03; F149 2.17 5.19 16.12; F150 0.92 3.00 15.79; F152 3.43 3.04 15.92; F154 2.78 0.86 14.72; H155 1.82 0.62 14.81; O156 0.40 0.34 14.87; H157 0.06 0.90 14.11; H158 0.04 0.78 15.65", "saddle 1": "Si85 2.20 3.75 15.32; Si88 3.94 4.05 13.06; Si91 1.15 5.26 13.08; N94 2.26 4.00 13.61; N99 -0.22 2.33 13.05; F149 2.16 5.12 16.10; F150 0.89 2.96 15.76; F152 3.44 2.99 15.92; F154 2.60 1.10 14.41; H155 1.47 0.71 14.55; O156 0.36 0.43 14.58; H157 -0.01 1.28 13.73; H158 0.02 0.80 15.40", "saddle 2": "Si85 2.10 3.25 15.97; Si88 3.80 4.01 13.05; Si91 1.17 5.18 13.09; N94 2.14 3.83 13.37; N99 -0.10 2.27 12.94; F149 2.23 4.80 16.03; F150 2.05 2.87 17.52; F152 3.33 2.38 15.50; F154 0.74 2.57 15.50; H155 0.15 0.67 16.05; O156 -0.47 -0.06 15.94; H157 0.80 2.87 13.03; H158 -0.61 -0.42 16.83", "the path's end": "Si85 2.26 3.34 16.69; Si88 3.96 4.03 13.06; Si91 1.16 5.20 13.04; N94 2.27 3.93 13.32; N99 -0.29 2.32 13.04; F149 2.33 4.88 16.53; F150 1.03 2.74 15.92; F152 2.13 2.97 18.20; F154 3.55 2.65 16.12; H155 4.15 0.22 15.91; O156 3.97 -0.05 15.00; H157 1.92 3.08 13.75; H158 4.12 -1.02 14.98"}, "notes_on_the_results": {"doubts": ["The crystal's own narrow channels run straight through the slab, to its held back. Its lowest empty level lies at its back."]}, "run_times": ["search for the lowest product with the learned potential PET-MAD and D3(BJ), 5 runs (151 to 158 atoms): 343 to 839 s each on 16 vCPUs (AMD EPYC, Intel Xeon).", "relaxations with the learned potential PET-MAD and D3(BJ) (153 atoms): 761 s on 8 vCPUs (AMD EPYC).", "search for the step's paths with the learned potential PET-MAD and D3(BJ) (158 atoms): 16,212 s on 16 vCPUs (Intel Xeon).", "starts for a second search with the learned potential PET-MAD and D3(BJ) (158 atoms): 822 s on 8 vCPUs (AMD EPYC).", "searches for saddles and their ends with a learned potential, and not DFT (158 atoms): 365 s on one shared H100.", "single points on a second search's paths with the learned potential PET-MAD and D3(BJ) (158 atoms): 112 s on 4 vCPUs (Intel Xeon).", "first guesses at the step's saddles with the learned potential PET-MAD and D3(BJ) (155 atoms): 398 s on 16 vCPUs (Intel Xeon).", "relaxations with a learned potential, and not DFT (150 atoms): 25 s on one shared H100.", "checks of the proposed structures with the learned potential PET-MAD and D3(BJ) (155 atoms): 46 s on 8 vCPUs (Intel Xeon).", "search for adsorbed complexes with the learned potential PET-MAD and D3(BJ), 6 runs (158 atoms): 749 to 1,438 s each on 16 vCPUs (AMD EPYC, Intel Xeon).", "single points of a molecule or a capped cluster in HSE06-D3(BJ), ωB97M-V, r²SCAN+rVV10, in a triple-zeta basis, in PySCF, 3 runs (2 to 5 atoms): 10 to 41 s each on 8 vCPUs (AMD EPYC, Intel Xeon).", "CCSD(T) of a molecule or a capped cluster in a triple-zeta basis, with MP2 in a quadruple-zeta one, in PySCF, 3 runs (2 to 5 atoms): 6 to 35 s each on 8 vCPUs (AMD EPYC, Intel Xeon)."]}